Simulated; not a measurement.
{"formula": "BaP2S6", "space_group": "C2/c", "property": "electric field gradients and quadrupole couplings", "method": {"name": "r²SCAN+rVV10", "program": "dft", "known_error": "In our tests on 74 crystals, 83 quadrupole couplings of various elements lay typically 10% from the measured ones, and within 25% four times in five, though small ones can be far off."}, "notes": ["The gradients are for atoms at rest. Vzz is the tensor's principal value of largest size. A coupling is the size of eQVzz/h, for the isotope's tabulated quadrupole moment Q (Stone, IAEA, INDC(NDS)-0833, 2021). A site's number counts its element's sites in the structure's order.", "The remaining notes are on the crystal's structure and ground state.", "The gap in r²SCAN+rVV10 is typically 20 to 30% too narrow, by our tests."], "values": {"sites": {"Ba": {"Vzz_1e21_V_per_m2": 4.8, "asymmetry": 0.18, "isotope": "137Ba", "quadrupole_coupling_size_MHz": 27.4, "highest_NQR_line_MHz": 13.8}, "P": {"Vzz_1e21_V_per_m2": -4.16, "asymmetry": 0.67}, "S1": {"Vzz_1e21_V_per_m2": 18.9, "asymmetry": 0.14, "Vzz_axis": "towards a neighbouring P", "isotope": "33S", "quadrupole_coupling_size_MHz": 31.8, "highest_NQR_line_MHz": 15.9}, "S2": {"Vzz_1e21_V_per_m2": 18.9, "asymmetry": 0.28, "Vzz_axis": "towards a neighbouring P", "isotope": "33S", "quadrupole_coupling_size_MHz": 31.6, "highest_NQR_line_MHz": 16.0}, "S3": {"Vzz_1e21_V_per_m2": -20.5, "asymmetry": 0.66, "Vzz_axis": "at 88° to its shortest bond (to P)", "isotope": "33S", "quadrupole_coupling_size_MHz": 34.4, "highest_NQR_line_MHz": 18.4}}}, "structure": {"cell": {"a": 12.05, "b": 13.77, "c": 5.678, "beta": 99.83}, "sites": [["Ba", "4e", 0, 0.1369, 0.25], ["P", "8f", 0.2044, 0.4257, 0.1773], ["S", "8f", 0.1262, 0.0804, 0.7825], ["S", "8f", 0.1239, 0.3123, 0.0284], ["S", "8f", 0.1455, 0.4405, 0.506]], "relaxed_in": "r²SCAN+rVV10", "starting_structure": "a calculated one from the Alexandria database"}, "ground_state": {"method": "r²SCAN+rVV10", "program": "dft", "energy_above_hull_meV_per_atom": 82, "magnetic_order": "none"}, "notes_on_the_results": {"notes": ["By Löwdin's projections, S1's p orbital along the axis of Vzz holds 1.18 electrons, and the two across it 1.73 each on average; S2's p orbital along the axis of Vzz holds 1.15 electrons, and the two across it 1.72 each on average; S3's p orbital along the axis of Vzz holds 1.82 electrons, and the two across it 1.27 each on average. These counts move charge from anions to cations, so they compare only between sites with like neighbours, and to about 0.03 electron. In our tests such counts followed large changes of a gradient, but not always those of about 10%."]}, "run_times": {"this_property": ["r²SCAN+rVV10 single point with electric field gradients (18 atoms, 90 k-points): 9 s on 16 vCPUs (AMD EPYC).", "r²SCAN+rVV10 single point (18 atoms, 90 k-points): 14 s on 16 vCPUs (AMD EPYC).", "Together these used 6.1 vCPU-minutes."]}}